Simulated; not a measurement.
{"what": "The passage of one Cs atom through graphene with a six-atom hole (one ring) whose 6 rim atoms are replaced by N.", "series": ["Metals through graphene with a six-atom hole (one ring) whose 6 rim atoms are replaced by N (the metal changes)", "Cs through openings in graphene (the opening changes)"], "method": "Plane-wave PAW DFT in our DFT code, with a smooth cutoff about 510 eV, Gaussian smearing of 0.05 eV, a dipole correction and a search for lower electronic states at each minimum and top. Structures, and every value that names no other method, are from r²SCAN+rVV10 on a shifted 2×2 k-mesh, at its own lattice constant. The values of HSE06+rVV10, rev-vdW-DF2, RPBE are single points at those structures, and not their own minima or saddles. HSE06's rVV10 has our DFT code's own fitted damping. RPBE has no dispersion. Each value under energies includes the change that r²SCAN+rVV10 gave on a shifted 4×4 k-mesh. The periodic cell is neutral, with one guest, and the sheet free-standing, with no substrate, metal film or field. Energies are static, with no zero-point or thermal terms, and with collinear spin and no spin–orbit coupling.", "search": "The learned potential PET-MAD-S 1.6 proposed the structures: it dropped the atom on up to ten spots of each face (or of one, where they're alike) and put it at 16 random places in the sheet, all within 3.4 Å of the defect's middle, and relaxed 4 ways through, of which 1 had its minima relaxed in DFT. The minima and tops given here were then relaxed in r²SCAN+rVV10, with every atom free and the cell fixed, the tops by a climbing elastic band. The atom was also dropped into the widest channel in r²SCAN+rVV10 itself. The path is the lowest over all those hops, which may be joined through copies by symmetry. Hops that looked far lower than the highest weren't climbed. No path was tried on which the atom stays behind in place of one of the sheet's, so a lower route may exist.", "lab_check": "The barriers are unchecked, as we found no measured one for a metal's passage through a known opening. Against related measurements, mostly on supported sheets or bulk crystals, r²SCAN+rVV10 missed two of our marks. Taking a top under the free atom's energy plus 0.3 eV as passable, it gave 4 of 5 reported outcomes (3 of them inferred with DFT's help), but not the only one that was blocked, Au at bilayer silica. For K on graphene it gave a binding 46% (0.46 eV) stronger, and a height just over 7% lower, than those on graphite, against marks of 25% and 7%. It met our marks on 6 bond lengths in graphene's holes (1.2% off on average; 4 are EXAFS fits of N-doped carbon powders) and on adatoms' sites and magnetism (5 of 6 right, but not Co's site).", "known_errors": "The search can miss a lower path or minimum. A second one, with other random starts and twice the effort, moved 5 of 58 random cases' barriers by over 0.1 eV: one down by 0.4 eV (53%), and four up by 8 to 14%. Another learned potential led DFT to a barrier over 0.1 eV lower in 2 of 27 (by 4 to 5%), and to such a deeper minimum in 1 of 28 (by 7% of its binding). Cells about twice as large moved 10 barriers by 0.05 eV on average (1.5% of their mean, but 45% of the smallest), and their binding energies by up to 7%, though the cases that depend most on the k-mesh weren't among them. In 4 cases VASP, on the same structures, differed by up to 0.02 eV in the barrier (at most 8%) and up to 0.13 eV in the binding energy (29% of that one).", "definitions": "A minimum counts if the guest has pulled none of the sheet's atoms from its place and lies within 4.2 Å of the defect's axis, or else only where no other was found. A landing is the lowest such one that an atom dropped from that side relaxed into, which can lie within the sheet, or at which the proposed paths stopped at over 0.5 Å from the middle on that side, if the way from there has the same top. A barrier is the path's top over that landing, so it leaves out the energy to get away again afterwards. The binding energy is the free atom's and the empty sheet's, less that of the deepest minimum that counts, which needn't lie on the path. A height is over the sheet's middle plane, as that lies about the atom. The solid metal is bcc Cs.", "empty_sheet": {"cell": "C60N6", "unstrained_lattice_constant_A": 2.455, "faces_are_alike": true, "widest_straight_channel_radius_to_the_nuclei_A": 2.84, "buckling_A": 0.01, "cell_moment_muB": {"r²SCAN+rVV10": 0.0, "HSE06+rVV10": 0.0, "rev-vdW-DF2": 0.0, "RPBE": 0.0}, "work_function_of_the_upper_face_eV": 4.77, "about": "This is the lowest form that was found from starts near the plain cut. One whose atoms have hopped to other sites could be lower.", "largest_move_as_the_opening_relaxed_A": 0.07}, "free_atom_moment_muB": {"r²SCAN+rVV10": 1.0, "HSE06+rVV10": 1.0, "rev-vdW-DF2": 1.0, "RPBE": 1.0}, "outcome": "In r²SCAN+rVV10 the opening holds the atom 2.8 eV more tightly than the perfect sheet does, so getting away costs more than passing.", "energies": {"barrier_from_above_eV": {"r²SCAN+rVV10": 0.57, "HSE06+rVV10": 0.45, "rev-vdW-DF2": 0.59, "RPBE": 0.77}, "binding_energy_eV": {"r²SCAN+rVV10": 4.52, "HSE06+rVV10": 4.37, "rev-vdW-DF2": 4.25, "RPBE": 3.6}, "top_over_the_free_atom_eV": {"r²SCAN+rVV10": -3.95, "HSE06+rVV10": -3.93, "rev-vdW-DF2": -3.66, "RPBE": -2.83}, "deepest_minimum_over_the_solid_metal_eV": {"r²SCAN+rVV10": -3.74}, "top_over_the_solid_metal_eV": {"r²SCAN+rVV10": -3.17}, "deepest_minimum_over_an_adatom_on_the_perfect_sheet_eV": {"r²SCAN+rVV10": -2.77, "HSE06+rVV10": -2.72, "rev-vdW-DF2": -2.72, "RPBE": -2.5}, "top_over_an_adatom_on_the_perfect_sheet_eV": {"r²SCAN+rVV10": -2.2, "HSE06+rVV10": -2.28, "rev-vdW-DF2": -2.13, "RPBE": -1.74}}, "agreement": {"barrier_from_above": "The 4 functionals span 0.32 eV (56% of r²SCAN+rVV10's value), and agree on the sign.", "binding_energy": "The 4 functionals span 0.92 eV (20% of r²SCAN+rVV10's value), and agree on the sign.", "top_over_the_free_atom": "The 4 functionals span 1.12 eV (28% of r²SCAN+rVV10's value), and agree on the sign."}, "rates": {"about": "log₁₀ of the passages a second of an atom at the upper landing, by Arrhenius's law with an assumed, and not calculated, attempt frequency of 10¹³ per second. It leaves out getting away on the far side, and the atom's leaving by easier ways.", "at_100_C": {"r²SCAN+rVV10": 5.3, "HSE06+rVV10": 6.9, "rev-vdW-DF2": 5.0, "RPBE": 2.6, "spread_in_decades": 4.3}, "at_400_C": {"r²SCAN+rVV10": 8.7, "HSE06+rVV10": 9.6, "rev-vdW-DF2": 8.6, "RPBE": 7.2, "spread_in_decades": 2.4}}, "landing_from_above": {"height_A": 1.21, "nearest_neighbours_A": {"N": [3.08, 3.08, 3.09, 3.09, 3.09, 3.09]}, "guest_hirshfeld_moment_muB": 0.0, "guest_bader_charge_e": 0.88, "largest_move_of_a_sheet_atom_A": 0.05, "cell_moment_muB": {"r²SCAN+rVV10": 0.0, "HSE06+rVV10": 0.0, "rev-vdW-DF2": 0.0, "RPBE": 0.0}, "work_function_of_the_upper_face_eV": 3.55}, "top_of_the_path": {"height_A": -0.0, "nearest_neighbours_A": {"N": [2.87, 2.87, 2.87, 2.87, 2.87, 2.87]}, "guest_hirshfeld_moment_muB": 0.0, "guest_bader_charge_e": 0.86, "largest_move_of_a_sheet_atom_A": 0.03, "cell_moment_muB": {"r²SCAN+rVV10": 0.0, "HSE06+rVV10": 0.0, "rev-vdW-DF2": 0.0, "RPBE": 0.0}, "work_function_of_the_upper_face_eV": 3.87, "energy_of_bending_the_sheet_alone_eV": 0.09}, "path": {"about": "From above to below, in r²SCAN+rVV10, without the finer mesh. Energies count from the landing from above, and the images' include the smearing's entropy.", "steps": [{"minimum_eV": 0.0, "height_A": 1.21, "nearest_neighbours_A": {"N": [3.08, 3.08, 3.09, 3.09, 3.09, 3.09]}}, {"hop": "climbed", "top_eV": 0.56, "images_height_A": [1.21, 0.7, -0.0, -0.71, -1.21], "images_eV": [0.0, 0.19, 0.56, 0.19, 0.02], "images_cell_moment_muB": [0, 0, 0, 0, 0]}, {"minimum_eV": 0.0, "height_A": -1.21, "nearest_neighbours_A": {"N": [3.08, 3.08, 3.09, 3.09, 3.09, 3.09]}}], "crosses_this_far_from_the_axis_A": 0.0}, "structures": {"about": "Cartesian positions in Å, from r²SCAN+rVV10, of the guest and of 24 of the sheet's atoms about its way.", "cell": [[14.728, 0.0, 0.0], [-7.364, 12.755, 0.0], [0.0, 0.0, 14.0]], "empty": ["C -1.16 3.50 0.00", "N 0.00 2.84 0.00", "C -1.22 4.94 0.00", "C 2.45 -2.76 0.00", "N 2.46 -1.42 0.00", "N 2.46 1.42 -0.01", "C 3.62 0.74 -0.01", "C 1.16 3.50 -0.01", "C 2.45 2.76 -0.01", "C 3.62 -0.74 -0.01", "C 4.89 -1.41 -0.01", "C -4.89 -1.41 0.00", "C -4.89 1.41 0.00", "C -3.62 0.74 0.01", "C -2.45 -2.76 0.01", "C -1.16 -3.50 0.01", "C -3.62 -0.74 0.01", "N -2.46 -1.42 0.01", "N -2.46 1.42 0.00", "C -3.66 3.53 0.00", "C -2.45 2.76 0.00", "C 1.22 -4.94 0.00", "N 0.00 -2.84 0.00", "C 1.16 -3.50 0.00"], "landing_from_above": ["Cs 0.00 0.00 1.23", "C -1.17 3.51 0.00", "N 0.00 2.84 0.02", "C -1.22 4.94 -0.02", "C 2.45 -2.77 0.02", "N 2.46 -1.42 0.04", "N 2.46 1.42 0.04", "C 3.62 0.74 0.03", "C 1.17 3.51 0.01", "C 2.45 2.77 0.02", "C 3.62 -0.74 0.03", "C 4.89 -1.41 0.02", "C -4.89 -1.41 0.00", "C -4.89 1.41 0.00", "C -3.62 0.74 0.01", "C -2.45 -2.77 0.01", "C -1.17 -3.51 0.01", "C -3.62 -0.74 0.01", "N -2.46 -1.42 0.03", "N -2.46 1.42 0.02", "C -3.67 3.53 -0.02", "C -2.45 2.77 0.00", "C 1.22 -4.94 -0.01", "N 0.00 -2.84 0.03", "C 1.17 -3.51 0.02"], "top_of_the_path": ["Cs 0.00 0.00 0.00", "C -1.17 3.52 0.00", "N 0.00 2.87 0.00", "C -1.22 4.95 0.00", "C 2.46 -2.78 0.00", "N 2.49 -1.44 0.00", "N 2.49 1.44 0.00", "C 3.64 0.74 0.00", "C 1.18 3.52 0.00", "C 2.46 2.78 0.00", "C 3.64 -0.74 0.00", "C 4.90 -1.41 0.00", "C -4.90 -1.41 0.00", "C -4.90 1.41 0.00", "C -3.64 0.74 0.00", "C -2.46 -2.78 0.00", "C -1.18 -3.52 0.00", "C -3.64 -0.74 0.00", "N -2.49 -1.44 0.00", "N -2.49 1.44 0.00", "C -3.67 3.54 0.00", "C -2.46 2.78 0.00", "C 1.22 -4.95 0.00", "N 0.00 -2.87 0.00", "C 1.17 -3.52 0.00"]}, "run_times": ["relaxation with r²SCAN+rVV10 in our DFT code (2 atoms): 4 s on 8 vCPUs (AMD EPYC).", "starting structures, relaxed by the learned potential PET-MAD-S 1.6 (66 atoms): 56 s on 4 vCPUs (AMD EPYC).", "r²SCAN+rVV10 relaxations in our DFT code, with searches for lower electronic states, 7 runs (66 to 67 atoms): 69 to 595 s each on 16 vCPUs (AMD EPYC, Intel Xeon).", "a search for resting places and paths, by the learned potential PET-MAD-S 1.6 (67 atoms): 237 s on 8 vCPUs (AMD EPYC).", "r²SCAN+rVV10 climbing elastic band in our DFT code, with a search for lower electronic states at its top (67 atoms): 609 s on 16 vCPUs (Intel Xeon).", "single points in our DFT code, with searches for lower electronic states, by r²SCAN+rVV10, rev-vdW-DF2, RPBE, 4 runs (1 to 67 atoms): 53 to 368 s each on 16 vCPUs (AMD EPYC, Intel Xeon).", "HSE06+rVV10 single point in our DFT code, started from r²SCAN+rVV10's, with searches for lower electronic states, 2 runs (67 atoms): 38 to 40 s each on one H100.", "single points in our DFT code, with searches for lower electronic states, by r²SCAN+rVV10 (66 atoms): 108 s on 16 vCPUs (Intel Xeon).", "HSE06+rVV10 single point in our DFT code, started from r²SCAN+rVV10's, with searches for lower electronic states, 2 runs (1 to 66 atoms): 12 to 32 s each on one H200.", "r²SCAN+rVV10 relaxation of the solid metal in our DFT code (1 atoms): 27 s on 8 vCPUs (AMD EPYC)."]}